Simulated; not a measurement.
{"formula": "NiPtCu6", "space_group": "P4/mmm", "property": "Bader charges", "method": {"name": "r²SCAN, with Bader's analysis of the density", "program": "our DFT code", "known_error": "In our tests on over 100 crystals, our DFT code's and VASP's mean charges of an element differed by 0.01 e in the median, and by about 0.3 e at most, in perchlorates, where our DFT code's match a calculation with all the electrons."}, "notes": ["Sites are numbered by element in the order of the structure's list, and are given only where an element's atoms differ by 0.05 e or more.", "A Bader charge is not an oxidation state: in a salt it's usually smaller, and in an alloy it also counts how the atoms share the space.", "Our own script averages the atoms' charges, and gives any maximum of the density on a bond between two like atoms of a non-metal or metalloid to those atoms.", "Electrons between the atoms, as in an electride, count as an atom's unless the density has a maximum there.", "The values leave out spin–orbit coupling."], "values": {"mean_charges_e": {"Ni": -0.06, "Pt": -0.69, "Cu": 0.13}, "charges_of_unlike_sites_e": {"Cu1": 0.02, "Cu2": 0.24, "Cu3": 0.12}, "mean_basin_volumes_Å3": {"Ni": 11.5, "Pt": 17.5, "Cu": 10.9}}, "structure": {"cell": {"a": 3.632, "c": 7.18}, "sites": [["Ni", "1a", 0, 0, 0], ["Pt", "1b", 0, 0, 0.5], ["Cu", "1c", 0.5, 0.5, 0], ["Cu", "1d", 0.5, 0.5, 0.5], ["Cu", "4i", 0, 0.5, 0.2386]], "relaxed_in": "r²SCAN", "starting_structure": "a calculated one from the Alexandria database"}, "ground_state": {"method": "r²SCAN", "program": "our DFT code", "energy_above_hull_meV_per_atom": 30, "magnetic_order": "none"}, "run_times": {"this_property": ["Our DFT code, r²SCAN single point with Bader charges (8 atoms, 968 k-points): 34 s on 4 vCPUs (AMD EPYC)."]}}